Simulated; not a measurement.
{"property": "hyperfine couplings of a paramagnetic defect, as ESR and ENDOR would see them", "host": "silicon", "formula": "Si", "defect": "an interstitial Ru", "symbol": "Ru_i", "charge": 0, "spin_S": "1", "method": "Every coupling is calculated by DFT, and not measured, in the plane-wave PAW program VASP 6.6.1 (a patched build), with the tensors as in Szász, Hornos, Marsman and Gali (Phys. Rev. B 88, 075202). Each is under its method's name: the screened hybrid HSE06; DD-PBE0, an unscreened hybrid with a share of 1/ε∞ = 0.089 of exact exchange (with ε∞ from HSE06 in our DFT code); the meta-GGA r²SCAN; or the GGA PBEsol. With less exact exchange a trapped carrier tends to spread further. The cell has 216 sites, on r²SCAN's lattice from our DFT code, with the Γ point alone, a cutoff of 400 eV and the PAW files Ru_sv_GW and Si_GW. The starting structure and the spin came from an earlier search over sites, shapes and spins, in r²SCAN and HSE06 in our DFT code. HSE06 relaxed it at that spin, aiming at forces under 0.05 eV/Å. Each method was then made self-consistent at that one structure and spin, from HSE06's orbitals. To show the one k-point's error, which is probably smaller in the hybrids, PBEsol was also run on a 2×2×2 Monkhorst–Pack mesh. The contact term includes VASP's perturbative term for the core's polarisation at Ru, which VASP finds with a GGA's potential in every method. It leaves out the frozen core's polarisation at Si. No zero-field splitting is given, since this method can't give one for spins on heavier atoms or on separate anions. The calculation is scalar-relativistic, with no spin–orbit coupling, and so has no g shift and no orbital term. It has no vibrations either. Nuclear spins, moments and abundances are from EasySpin's table, after Stone (IAEA INDC(NDS)-0658 and 0650).", "lab_check": "For transition-metal guests' own nuclei, the method missed its check against 28 measured couplings: HSE06's median error in a coupling's size was 39%, with 8 within 30%. DD-PBE0's was 39%, r²SCAN's 51% and PBEsol's 48%. Even the 16 d³ and d⁵ ions of V to Fe, which have little orbital moment, were all too small in size in HSE06, by 30 to 57%. The 5 d⁷ and d⁸ ions of Co, Ni and Cu, whose orbital term is left out, were all too large, by 15 to 216%. For nuclei other than transition-metal guests' own, the method passed its check against 73 measured couplings of 45 centres: HSE06's median error in a coupling's size was 7%, with 65 within 30%. DD-PBE0's was 7%, r²SCAN's 10% and PBEsol's 19%. HSE06's median error in 16 measured quadrupole couplings' sizes was 8%, and 58 of 71 centres had the point group of their source's model. Signs weren't checked, and many of the measured values were read from abstracts or from others' tables. Another 8 measured centres have no finished calculation.", "known_error": "In tests in HSE06 on a few centres, the largest coupling of the atom with the most spin changed by up to 7% in a cell twice as large (5 centres, in SiC, AlN, Si₃N₄ and HfO₂), by up to 3% with a higher cutoff and finer grids (9 centres), and by under 1% when relaxed further (10). In the first two of those tests, weaker couplings changed by up to 11% and 6%. All of those were at the Γ point. For five more centres in smaller cells of InGaZnO₄, In₂O₃ and ZnO, three of them at a mean-value point, the higher cutoff and finer grids changed none by over 4%. In narrower gaps the spin reaches further, and the errors are larger: for Se⁺ in Si, in PBEsol, 512 sites on a mesh changed the nearest Si's coupling by about 20%, and a weaker one by over a factor of two. Each PAW file was tested on a few small radicals or free ions, against all-electron X2C in PySCF in the same functional, with the coupling's operator by our own code. Each isotope below has VASP's error in a for the worst test with s-like spin, and for the worst with pure p or d spin, whose a comes from polarisation alone, where there was such a test. Those errors are percentages of the all-electron HSE06 value, and a positive one lies on the side away from zero. With p or d spin, much of r²SCAN's and PBEsol's difference from HSE06 in a is this error in the core's treatment, so b and the atoms' spins compare the functionals more fairly. The field gradients weren't tested in that way. Quadrupole couplings of B, Zn, Ga, Ge and In may be somewhat off. Searching 47 defects again, with three times the random moves, found a state that was over 0.1 eV lower at 5 of their 154 stable charges (3%), all in oxides.", "definitions": "Couplings are for H = S·A·I, with the state's whole spin S, and include the sign of the isotope's magnetic moment. The isotropic part a is the contact term. The axial part b is half of the dipolar principal value of largest size, so an axial tensor has a + 2b along its axis and a − b across it. At g = 2, 28.0 MHz splits a line by 1 mT. Vzz is the electric field gradient's principal value of largest size, and η is |Vxx − Vyy|/|Vzz|. In the methods other than HSE06, b and Vzz are from the principal values whose axes lie nearest to HSE06's. An atom's spin is the net spin, in electrons, of all the space that is nearer to it than to any other atom, so a vacancy's is shared among its neighbours. The parts by angular momentum are those within its PAW sphere, which misses much of a diffuse orbital and can take in some of a neighbour's. Places are in Å from the defect's middle. They and the axes are in the Cartesian frame of the primitive cell below. A small v is a vacancy.", "notes": ["Spin lies in the d shell of Ru. Except in high-spin d⁵ and octahedral d³, the missing orbital term can change its couplings by up to a factor of three, or even their sign.", "The quadrupole coupling of Ru may be somewhat off, through its PAW file."], "structure_in_HSE06": {"in_words": "One Ru lies between the sites, with 10 Si at 2.43 to 2.74 Å.", "atoms_as_element_x_y_z_spin": ["Ru 0.00 0.00 0.00 1.14", "Si -1.40 -1.40 1.42 0.12", "Si 1.42 -1.39 -1.40 0.12", "Si -1.40 1.43 -1.40 0.12", "Si 1.42 1.42 1.42 0.12", "Si -2.71 0.02 0.01 0.00", "Si 0.01 -2.71 0.01 0.00", "Si 0.01 0.01 -2.71 0.00", "Si 0.02 0.02 2.74 0.00", "Si 2.74 0.01 0.01 0.00", "Si 0.01 2.74 0.01 0.00"]}, "spin_on_all_atoms_by_element": {"HSE06": {"Ru": 1.14, "Si": 0.86}, "DD-PBE0": {"Ru": 0.93, "Si": 1.07}, "r²SCAN": {"Ru": 0.98, "Si": 1.02}, "PBEsol": {"Ru": 0.71, "Si": 1.29}, "PBEsol on the mesh": {"Ru": 0.8, "Si": 1.2}}, "isotopes": {"¹⁰¹Ru": {"I": "5/2", "γ/2π_MHz/T": -2.195, "Q_barn": 0.46, "natural_abundance_percent": 17.06, "tests_on_radicals": {"with pure d spin": {"all_electron_a_in_HSE06_MHz": 149, "VASP's_error_percent": {"HSE06": 1, "r²SCAN": 4, "PBEsol": 0}}}}, "²⁹Si": {"I": "1/2", "γ/2π_MHz/T": -8.465, "natural_abundance_percent": 4.6832, "tests_on_radicals": {"with s-like spin": {"all_electron_a_in_HSE06_MHz": -416, "VASP's_error_percent": {"HSE06": 1, "r²SCAN": -5, "PBEsol": 2}}, "with pure p spin": {"all_electron_a_in_HSE06_MHz": -145, "VASP's_error_percent": {"HSE06": 3, "r²SCAN": -15, "PBEsol": 8}}, "VASP's_error_in_b_in_HSE06_percent": -1}}}, "about_the_shells": "No symmetry was imposed on the runs. The approximate point group has those of the crystal's operations that keep the nearby atoms within 0.07 Å (0.2 Å in a flexible network, if its bonds match), and the main spins and their couplings within 15%, in HSE06 or on a mesh if one was run. Spins and tensors are averaged over it, since the supercell and its k-point often have less symmetry than the defect. Where they split like nuclei by more than that, the group found is too low. A shell is the nuclei of one element that lie about as far from the defect's middle and whose principal values match within about 5% of the largest, by symmetry or by chance. Its values are their mean, and its place, neighbours and axis are those of one of them. Only the defect's own atoms, those with the most spin and the most strongly coupled are given, and none that lies nearly as close to the defect's image in the next cell. The values are for one frozen structure, whose spin can be gathered on fewer atoms than ESR finds. A real centre that hops or tunnels between like distortions shows their average, and one on another of the host's sites may differ.", "approximate_point_group": "Td", "shells": [{"nucleus": "¹⁰¹Ru", "count": 1, "role": "the defect's own and the one with the most spin in HSE06", "place_Å": "0.00 0.00 0.00", "neighbours": "10 Si at 2.43 to 2.74 Å", "spin_on_each_atom": {"HSE06": 1.142, "DD-PBE0": 0.932, "r²SCAN": 0.979, "PBEsol": 0.707, "PBEsol on the mesh": 0.798}, "spin_in_its_sphere_in_HSE06": {"s": 0.004, "d": 1.077}, "isotropic_a_MHz": {"HSE06": 53.7, "DD-PBE0": 38.2, "r²SCAN": 58.8, "PBEsol": 22.1, "PBEsol on the mesh": 24.4}, "core's_part_of_a_in_HSE06_MHz": 14.3, "axial_b_MHz": {"HSE06": 0.0, "DD-PBE0": 0.0, "r²SCAN": 0.0, "PBEsol": 0.0, "PBEsol on the mesh": 0.0}, "principal_values_in_HSE06_MHz": [53.7, 53.7, 53.7], "quadrupole_coupling_eQVzz/h_MHz": {"HSE06": 0.0, "DD-PBE0": 0.0, "r²SCAN": 0.0, "PBEsol": 0.0, "PBEsol on the mesh": 0.0}}, {"nucleus": "²⁹Si", "count": 4, "place_Å": "-1.40 1.43 -1.40", "from_the_nearest_atom_with_the_most_spin_Å": 2.44, "neighbours": "4 Si at 2.33 to 2.39 Å and 1 Ru at 2.44 Å", "spin_on_each_atom": {"HSE06": 0.115, "DD-PBE0": 0.121, "r²SCAN": 0.129, "PBEsol": 0.12, "PBEsol on the mesh": 0.113}, "spin_in_its_sphere_in_HSE06": {"s": 0.003, "p": 0.05, "d": -0.002}, "isotropic_a_MHz": {"HSE06": -8.16, "DD-PBE0": -6.09, "r²SCAN": -16.8, "PBEsol": -6.51, "PBEsol on the mesh": -6.18}, "axial_b_MHz": {"HSE06": 4.08, "DD-PBE0": 4.18, "r²SCAN": 4.46, "PBEsol": 3.99, "PBEsol on the mesh": 3.82}, "principal_values_in_HSE06_MHz": [-12.2, -12.2, -0.01], "axis_of_b_in_HSE06": "0.58 -0.58 0.58"}, {"nucleus": "²⁹Si", "count": 12, "place_Å": "4.09 1.38 -1.35", "from_the_nearest_atom_with_the_most_spin_Å": 4.52, "neighbours": "4 Si at 2.35 to 2.36 Å", "spin_on_each_atom": {"HSE06": 0.014, "DD-PBE0": 0.015, "r²SCAN": 0.015, "PBEsol": 0.016, "PBEsol on the mesh": 0.017}, "spin_in_its_sphere_in_HSE06": {"s": 0.002, "p": 0.005}, "isotropic_a_MHz": {"HSE06": -9.95, "DD-PBE0": -9.82, "r²SCAN": -10.6, "PBEsol": -9.62, "PBEsol on the mesh": -10.9}, "axial_b_MHz": {"HSE06": -0.88, "DD-PBE0": -0.93, "r²SCAN": -0.93, "PBEsol": -0.87, "PBEsol on the mesh": -0.87}, "principal_values_in_HSE06_MHz": [-11.7, -9.21, -8.92], "axis_of_b_in_HSE06": "0.64 0.54 -0.54"}, {"nucleus": "²⁹Si", "count": 4, "place_Å": "2.77 2.77 2.76", "from_the_nearest_atom_with_the_most_spin_Å": 4.79, "neighbours": "4 Si at 2.33 to 2.35 Å", "spin_on_each_atom": {"HSE06": 0.001, "DD-PBE0": 0.004, "r²SCAN": 0.002, "PBEsol": 0.008, "PBEsol on the mesh": 0.007}, "spin_in_its_sphere_in_HSE06": {"s": -0.001, "p": -0.003, "d": 0.002}, "isotropic_a_MHz": {"HSE06": 4.84, "DD-PBE0": 4.23, "r²SCAN": 4.51, "PBEsol": 3.55, "PBEsol on the mesh": 3.02}, "axial_b_MHz": {"HSE06": 0.15, "DD-PBE0": 0.13, "r²SCAN": 0.18, "PBEsol": 0.09, "PBEsol on the mesh": 0.14}, "principal_values_in_HSE06_MHz": [5.14, 4.68, 4.68], "axis_of_b_in_HSE06": "0.58 0.58 0.58"}, {"nucleus": "²⁹Si", "count": 12, "place_Å": "-4.08 1.37 -4.08", "from_the_nearest_atom_with_the_most_spin_Å": 5.93, "neighbours": "4 Si at 2.35 to 2.36 Å", "spin_on_each_atom": {"HSE06": 0.004, "DD-PBE0": 0.006, "r²SCAN": 0.006, "PBEsol": 0.008, "PBEsol on the mesh": 0.006}, "spin_in_its_sphere_in_HSE06": {"p": 0.001}, "isotropic_a_MHz": {"HSE06": -2.09, "DD-PBE0": -2.58, "r²SCAN": -2.91, "PBEsol": -3.28, "PBEsol on the mesh": -2.81}, "axial_b_MHz": {"HSE06": -0.29, "DD-PBE0": -0.34, "r²SCAN": -0.38, "PBEsol": -0.38, "PBEsol on the mesh": -0.34}, "principal_values_in_HSE06_MHz": [-2.68, -1.81, -1.79], "axis_of_b_in_HSE06": "0.57 0.59 0.57"}, {"nucleus": "²⁹Si", "count": 6, "place_Å": "2.74 0.01 0.01", "from_the_nearest_atom_with_the_most_spin_Å": 2.74, "neighbours": "4 Si at 2.35 to 2.39 Å and 1 Ru at 2.74 Å", "spin_on_each_atom": {"HSE06": 0.005, "DD-PBE0": 0.015, "r²SCAN": 0.006, "PBEsol": 0.024, "PBEsol on the mesh": 0.025}, "spin_in_its_sphere_in_HSE06": {"p": -0.009, "d": 0.007}, "isotropic_a_MHz": {"PBEsol": 1.24, "PBEsol on the mesh": -2.97}, "axial_b_MHz": {"HSE06": 0.47, "DD-PBE0": 0.58, "r²SCAN": 0.73, "PBEsol": 0.6, "PBEsol on the mesh": 0.53}, "principal_values_in_HSE06_MHz": [-1.51, -1.02, 0.13], "axis_of_b_in_HSE06": "0.00 0.71 0.71"}, {"nucleus": "²⁹Si", "count": 24, "place_Å": "-5.43 0.02 2.73", "from_the_nearest_atom_with_the_most_spin_Å": 6.08, "neighbours": "4 Si at 2.36 Å", "spin_on_each_atom": {"HSE06": 0.003, "DD-PBE0": 0.004, "r²SCAN": 0.004, "PBEsol": 0.006, "PBEsol on the mesh": 0.005}, "spin_in_its_sphere_in_HSE06": {"p": 0.001}, "isotropic_a_MHz": {"HSE06": -0.77, "DD-PBE0": -1.11, "r²SCAN": -1.16, "PBEsol": -1.88, "PBEsol on the mesh": -2.13}, "axial_b_MHz": {"HSE06": -0.27, "DD-PBE0": -0.35, "r²SCAN": -0.35, "PBEsol": -0.44, "PBEsol on the mesh": -0.32}, "principal_values_in_HSE06_MHz": [-1.3, -0.52, -0.49], "axis_of_b_in_HSE06": "0.80 0.25 -0.55"}, {"nucleus": "²⁹Si", "count": 4, "place_Å": "2.74 2.74 -2.71", "from_the_nearest_atom_with_the_most_spin_Å": 4.73, "neighbours": "4 Si at 2.35 to 2.36 Å", "spin_on_each_atom": {"HSE06": -0.002, "DD-PBE0": -0.002, "r²SCAN": -0.003, "PBEsol": -0.001, "PBEsol on the mesh": -0.001}, "spin_in_its_sphere_in_HSE06": {"p": -0.001}, "isotropic_a_MHz": {"HSE06": 1.1, "DD-PBE0": 1.02, "r²SCAN": 1.31, "PBEsol": 0.98, "PBEsol on the mesh": 0.97}, "axial_b_MHz": {"HSE06": -0.14, "DD-PBE0": -0.12, "r²SCAN": -0.14, "PBEsol": -0.09, "PBEsol on the mesh": -0.09}, "principal_values_in_HSE06_MHz": [1.24, 1.24, 0.81], "axis_of_b_in_HSE06": "0.58 0.58 -0.58"}], "agreement_between_methods": {"about": "Each is against HSE06. The overlap is 1 − Σ|s − s′|/Σ(|s| + |s′|) over all atoms, and is 1 where their spins are the same. The counts and the mean are over the shells above that have a principal value of 5 MHz or more in HSE06, and the mean is of the changes' sizes, in the principal value whose axis lies nearest to that of HSE06's largest.", "DD-PBE0": {"overlap_of_the_atoms'_spins": 0.9, "shells_with_the_same_sign_of_a": "4 of 4", "same_strongest_shell": true, "mean_change_in_the_largest_principal_value_percent": 15}, "r²SCAN": {"overlap_of_the_atoms'_spins": 0.92, "shells_with_the_same_sign_of_a": "4 of 4", "same_strongest_shell": true, "mean_change_in_the_largest_principal_value_percent": 24}, "PBEsol": {"overlap_of_the_atoms'_spins": 0.78, "shells_with_the_same_sign_of_a": "4 of 4", "same_strongest_shell": true, "mean_change_in_the_largest_principal_value_percent": 26}}, "host_crystal": {"space_group": "Fd-3m", "primitive_cell_Å": ["0.0000 2.7221 -2.7221", "-2.7221 -2.7221 0.0000", "0.0000 2.7221 2.7221"], "supercell_matrix": [[-3, -6, -3], [-3, 0, 3], [-3, 0, -3]], "nearest_image_Å": 16.3}, "run_times": ["a rough start in PBEsol or PBEsol+U, an HSE06 relaxation, and the couplings in HSE06 and then in the three other methods, and in PBEsol on a mesh, in VASP (217 atoms): 12,065 s on 32 vCPUs (AMD EPYC)."]}